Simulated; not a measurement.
{"formula": "K2AgInF6", "space_group": "R-3", "property": "relaxed structure and formation energy", "method": {"name": "r²SCAN", "program": "dft", "known_error": "On oxides and halides in our tests, it missed measured formation enthalpies by 0.07 eV per atom and volumes by 1% on average. Its competing phases and elements may have used any of our builds. Put on one zero, their energies agreed within 0.13 meV per atom in nine of ten, but about one magnetic run in fifty ended in another state."}, "notes": ["A learned potential took the relaxation's first steps, and DFT finished it. No distortion of lower symmetry was looked for, except any that an order of spins or orbitals brings, so the crystal may be unstable against one.", "The hull is built from a list of measured and predicted phases of these elements, in the same method. Most of those were relaxed by a learned potential and then loosely by DFT, which in a few left the potential's cell as it was.", "In our tests the cohesive energies of 22 transition metals missed by 0.4 eV per atom on average, and a compound carries its elements' errors in proportion.", "The formation energy is relative to bcc K, fcc Ag, tetragonal In and F₂ molecules.", "r²SCAN puts Cu's and Ag's filled d levels too high, so such a compound's gap is typically 1 to 2 eV too narrow, and can close."], "values": {"formation_energy_eV_per_atom": -2.604, "energy_above_hull_meV_per_atom": 14, "cohesive_energy_eV_per_atom": 3.83, "band_gap_eV": 2.53, "gap_is_direct": true, "least_direct_gap_eV": 2.53, "density_g_per_cm3": 4.14, "volume_Å3_per_atom": 16.66, "magnetic_order": "none", "dimensions_of_bonding": 3, "is_polar": false, "nearest_neighbours_Å": {"In–F": 2.08, "Ag–F": 2.42, "K–F": 2.64}, "neighbours": {"K": "9 F (3 at 2.64, 3 at 2.93 and 3 at 3.23 Å) [3 more F at 3.68 Å]", "Ag": "6 F at 2.42 Å [AgF₆ octahedron, angles 84 to 96°]", "In": "6 F at 2.08 Å [InF₆ octahedron]", "F": "1 In at 2.08 Å, 1 Ag at 2.42 Å and 3 K (1 at 2.64, 1 at 2.93 and 1 at 3.23 Å)"}, "shortest_distances_of_other_pairs_Å": {"K–In": 3.58, "K–Ag": 3.7}, "lowest_mixture_of_other_formulas": [{"formula": "K2InF5", "space_group": "Pnma", "share_of_atoms": 0.8, "formation_energy_eV_per_atom": -2.983, "structure_is_by_analogy": true}, {"formula": "AgF", "space_group": "P6_3/mmc", "share_of_atoms": 0.2, "formation_energy_eV_per_atom": -1.159, "structure_is_from": "our own calculations"}], "energy_above_that_mixture_meV_per_atom": 14}, "structure": {"cell": {"a": 6.299, "c": 14.547}, "sites": [["K", "6c", 0, 0, 0.2542], ["Ag", "3a", 0, 0, 0], ["In", "3b", 0, 0, 0.5], ["F", "18f", 0.0362, 0.4354, 0.2487]], "relaxed_in": "r²SCAN", "before_relaxation": {"source": "a calculated one from the Open Quantum Materials Database", "space_group": "R-3", "cell": {"a": 6.185, "c": 13.708}, "sites": [["K", "6c", 0, 0, 0.2452], ["Ag", "3a", 0, 0, 0], ["In", "3b", 0, 0, 0.5], ["F", "18f", 0.0331, 0.4215, 0.2512]]}}, "notes_on_the_results": {"notes": ["Through its 6 F, Ag shares corners with 6 In. Through its 6 F, In shares corners with 6 Ag. That count leaves out K.", "The AgF in the mixture lies 20 meV per atom below a measured form, which is in space group Fm-3m (COD 9008598).", "Another structure of this formula, one from the Materials Project in space group Fm-3m, lies 30 meV per atom above the crystal.", "No moments survive from a start with parallel spins.", "The band gap is direct, at Γ. The valence bands are as high at the zone-boundary point k = (0, 0.5, 1), to within 0.01 eV. Here k is in the reciprocal axes of the conventional cell."]}, "run_times": {"relaxation_and_ground_state": ["The learned potential PET-MAD, first guess at the structure, which DFT may not use (10 atoms): 10 s on 4 vCPUs (AMD EPYC).", "r²SCAN single point, 2 runs (10 atoms): 6 s (4×4×4 k-mesh, spin-polarised) and 8 s (6×6×6 k-mesh) on 4 vCPUs (AMD EPYC).", "r²SCAN relaxation (10 atoms, 4×4×4 k-mesh, 4 steps): 8 s on 4 vCPUs (AMD EPYC).", "r²SCAN single point with band energies, 2 runs (10 atoms, 4×4×4 k-mesh): 7 s (bands at 25 k-points) and 10 s (bands at 80 k-points) on 4 vCPUs (AMD EPYC).", "Together these used 3.3 vCPU-minutes."]}}